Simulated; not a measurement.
{"formula": "Cr4Rh5Ir4", "space_group": "I4/m", "property": "electric field gradients and quadrupole couplings", "method": {"name": "r²SCAN", "program": "dft", "known_error": "These runs use the DFT code's usual PAW data, as the ground state did."}, "notes": ["The gradients are for atoms at rest. Vzz is the tensor's principal value of largest size. A coupling is the size of eQVzz/h, for the isotope's tabulated quadrupole moment Q (Stone, IAEA, INDC(NDS)-0833, 2021). A site's number counts its element's sites in the structure's order.", "Spin–orbit coupling is left out, which can move the gradients at and beside Ir. In our tests it moved some heavy elements' by next to nothing, and Bi's in Bi₂Se₃ by over half.", "The gradients are those of the magnetic state, whose order, uneven filling of the orbitals or slight distortion can give a site a gradient or an asymmetry that the structure's symmetry forbids. Where it makes a site's atoms differ, the largest is given. An NQR line leaves out the hyperfine field of that order, which would split it.", "The remaining notes are on the crystal's structure and ground state.", "r²SCAN puts the magnetic metals Cr, Fe and Co too low in energy beside many of their compounds, so one that has been made can seem unstable, most of all where that element is among its competing phases.", "r²SCAN can give a metal moments that are too large, or that the real one lacks, and can choose the wrong order."], "caution": "Some of these results are doubtful; see the notes after them.", "structure": {"cell": {"a": 9.664, "c": 3.808}, "sites": [["Cr", "8h", 0.1513, 0.2263, 0], ["Rh", "2a", 0, 0, 0], ["Rh", "8h", 0.3083, 0.4597, 0], ["Ir", "8h", 0.0795, 0.616, 0]], "relaxed_in": "r²SCAN", "starting_structure": "a calculated one from the Alexandria database"}, "values": {"sites": {"Cr": {"Vzz_1e21_V_per_m2": -0.86, "asymmetry": 0.37, "isotope": "53Cr", "quadrupole_coupling_size_MHz": 3.12, "highest_NQR_line_MHz": 1.59}, "Rh1": {"Vzz_1e21_V_per_m2": -3.45, "asymmetry": 0.0}, "Rh2": {"Vzz_1e21_V_per_m2": 2.18, "asymmetry": 0.76}, "Ir": {"Vzz_1e21_V_per_m2": 1.76, "asymmetry": 0.48, "Vzz_axis": "at right angles to c", "isotope": "191Ir", "quadrupole_coupling_size_MHz": 34.8, "highest_NQR_line_MHz": 18.1}}}, "ground_state": {"method": "r²SCAN", "program": "dft", "energy_above_hull_meV_per_atom": 43, "magnetic_order": "antiferromagnetic"}, "notes_on_the_results": {"notes": ["By Löwdin's projections in the DFT code, Ir's d orbitals hold 7.90 electrons, and dxy + dx²−y² − (dxz + dyz)/2 − dz² is −0.03, with z along the axis of Vzz. These counts move charge from anions to cations, so they compare only between sites with like neighbours, and to about 0.03 electron. A positive imbalance makes Vzz more positive, but uneven p orbitals, which aren't counted, often outweigh it.", "The gradient at Ir is less sure than the known error says.", "At Cr, Rh1 and Rh2, a coarser mesh of k-points may change the gradient by up to a quarter, or by 0.04 × 10²¹ V/m² where it is small."]}, "run_times": {"this_property": ["r²SCAN single point with electric field gradients (26 atoms, 288 k-points, spin-polarised): 1.9 min on 16 vCPUs (Intel Xeon).", "r²SCAN single point with electric field gradients on a coarser k-mesh as a check (26 atoms, 144 k-points, spin-polarised): 50 s on 16 vCPUs (Intel Xeon).", "r²SCAN single point (26 atoms, 252 k-points, spin-polarised): 1.7 min on 16 vCPUs (Intel Xeon).", "Together these used 72 vCPU-minutes."]}}